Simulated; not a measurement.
{"formula": "PbSe2", "space_group": "Pa-3", "property": "lattice thermal conductivity", "of": {"temperature_K": 600}, "method": {"name": "the phonons' Boltzmann equation with three-phonon, four-phonon and isotope scattering, and wave-like tunnelling between branches, on forces from r²SCAN+rVV10", "program": "The DFT code, phono3py 4.13 and FourPhonon 1.3, with our own scripts for the force constants", "known_error": "In our tests near 300 K, some in PBEsol, crystals that were too anharmonic for this method or had imaginary modes came out at 0.3 to 4 times the measured value."}, "notes": ["Wavevectors q are in the reciprocal axes of the conventional cell.", "The vibrations are calculated without spin–orbit coupling, which can shift them with such heavy atoms.", "The remaining notes are on the crystal's structure and ground state.", "The ground state's two gaps alone don't show whether spin–orbit coupling has inverted the bands.", "Without spin–orbit coupling, the gap in r²SCAN+rVV10 of a compound of Pb, Bi or Po can be far wider than the real one, as it is in PbTe and Bi₂Te₃.", "With spin–orbit coupling a gap in r²SCAN+rVV10 is usually too narrow, unless the bands are inverted, so it needn't be nearer the real one than the gap without."], "caution": "Some of these results are doubtful; see the notes after them.", "structure": {"cell": {"a": 7.179}, "sites": [["Pb", "4a", 0, 0, 0], ["Se", "8c", 0.4048, 0.4048, 0.4048]], "relaxed_in": "r²SCAN+rVV10", "starting_structure": "a calculated one from the Open Quantum Materials Database"}, "values": {"conductivity_W_per_m_K": null}, "ground_state": {"method": "r²SCAN+rVV10", "program": "dft", "energy_above_hull_meV_per_atom": 67, "magnetic_order": "none"}, "notes_on_the_results": {"notes": ["The conductivity isn't settled, since in displacements as large as thermal motion's at 600 K the cubic forces are 37.9% of the harmonic ones, and we trust force constants of the lattice at rest only up to 30%. The fitted force constants give no imaginary phonon.", "Its phonons' widths are on average 35.3% of their frequencies, counting none as over 100%, where we trust this perturbation theory only up to 8%. Without four-phonon scattering, whose calculated rates are unsure once they are so high, the mean width would be 19.3%. The solution itself came to 0.41 W/(m K), as a mean over directions. That and the figures below may be far off, and count as no values. In our tests, crystals that were too anharmonic mostly came out at 0.4 to 0.9 times their measured conductivities, but CuI at 4 times. The force constants were fitted to the forces in 62 randomly displaced supercells, with Born charges found by perturbation theory with r²SCAN.", "The heat capacity is 1.33 MJ/(m³ K). In displacements as large as classical thermal motion's, the cubic forces are 38% of the harmonic ones. The strongest bonds set that figure, which says little of a loosely held atom. Over all the modes, most of which carry little heat, the phonons' widths are on average 35.3% of their frequencies, and would be 19.3% without four-phonon scattering. Four-phonon collisions make 26% of the scattering of those that carry the heat.", "Half of the heat is carried by phonons below 53 cm⁻¹, and nine tenths below 97, in a spectrum that reaches 269 and whose widest gap runs from 129 to 261. Half is carried by free paths of over 0.44 nm, in modes that hold 8.8% of the heat capacity. Half is carried by phonons that are faster than 1.1 km/s, and half by those that live longer than 0.36 ps. These medians follow whichever modes still carry the heat, so more scattering can raise them.", "By frequency, in steps of 20 cm⁻¹ from zero, the shares of the heat are 22, 14, 23, 19, 14 and 7%, with 1% above 120. By branch, counted from the lowest at each wavevector, the first 6 carry 6, 9, 4, 6, 3 and 1%, and the other 30 together 72%.", "These are the 8 modes with the largest shares of the heat on this mesh of 729 wavevectors, each with its number of equivalent wavevectors, its frequency, speed and lifetime, and their joint share: branch 4 at q = (1/9, 0, 0), ×6, 15 cm⁻¹, 2.8 km/s, 1.5 ps, 2.7%; branch 2 at q = (1/9, 1/9, 0), ×12, 10 cm⁻¹, 1.2 km/s, 3.1 ps, 1.6%; branch 5 at q = (1/9, 1/9, 0), ×12, 20 cm⁻¹, 2.6 km/s, 0.50 ps, 1.4%; branch 1 at q = (1/9, 0, 0), ×6, 4 cm⁻¹, 0.83 km/s, 7.5 ps, 1.2%; branch 2 at q = (1/9, 0, 0), ×6, 5 cm⁻¹, 0.84 km/s, 7.5 ps, 1.2%; branch 2 at q = (2/9, 0, 1/9), ×12, 13 cm⁻¹, 1.2 km/s, 1.8 ps, 0.8%; branch 12 at q = (2/9, 2/9, 1/9), ×24, 48 cm⁻¹, 1.9 km/s, 0.38 ps, 0.7%; branch 13 at q = (4/9, 4/9, 2/9), ×24, 76 cm⁻¹, 1.7 km/s, 0.43 ps, 0.7%. The modes nearest Γ also stand for the longer waves that the mesh misses, so their shares, and those of the lowest frequencies, depend on the mesh. The four-phonon rates are sampled at random, so the lifetime and share of a mode that is scattered mostly that way can be far off.", "It would be 8% higher without four-phonon scattering, the same with one isotope of each element, and the same by relaxation times, which treat every collision as resisting the flow. Tunnelling between modes gives 81% of it, or 0.33 W/(m K), which is left out of the shares of the heat above. In grains of 100 nm, whose walls scatter every phonon, it is 0.41 W/(m K), or 100% as much. Of the heat in those grains, tunnelling aside, half is carried below 53 cm⁻¹ and nine tenths below 98, and the lowest three branches carry 18%. Tunnelling isn't calculated again for the mean values without four-phonon scattering, with one isotope of each element and in grains, but is held at 0.33 W/(m K).", "By the fitted force constants, the lowest optical mode at Γ is 12 cm⁻¹, with 50% of its kinetic energy on Se and 50% on Pb; and the lowest mode of the waves that double the cell, at R, is 6 cm⁻¹, with 66% of its kinetic energy on Pb and 34% on Se. Under 40 cm⁻¹ the fit can be off by tens of cm⁻¹, and can hide a weak instability.", "At 600 K its phonons are strongly damped. Heat then also shifts their frequencies, which is left out, and can change the value by a third or more.", "In its harmonic spectrum, by frozen waves, a mode at Γ or on the zone's boundary is too soft, beside the calculation's noise, to be sure of its frequency or that it's real.", "The remaining notes are on the crystal's structure and ground state.", "Another structure of this formula, one from the Materials Project in space group I4/mcm, lies 37 meV per atom below the crystal."]}, "run_times": {"this_property": ["Drawing of randomly displaced supercells: 1 s on 4 vCPUs (Intel Xeon).", "r²SCAN+rVV10 single point, 66 runs: from 9 s (36 atoms, 6 k-points) to 52 s (60 atoms, 12 k-points) on 16 vCPUs (AMD EPYC), summing to 25 min.", "r²SCAN DFPT permittivity and Born charges with their ground state (12 atoms, 54 k-points, 432-point k-mesh for the density and further k-points of its own for the field's response): 80 s on 16 vCPUs (AMD EPYC).", "phono3py and FourPhonon, phonon Boltzmann transport with three-phonon scattering and randomly sampled four-phonon processes, after a fit of force constants to given forces (12 atoms, 729 three-phonon q-points): 96 s on 16 vCPUs (AMD EPYC).", "Together these used 7.3 vCPU-hours."]}}